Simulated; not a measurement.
{"formula": "Rb2CdThO4", "space_group": "P2/m", "property": "effective masses", "method": {"name": "r²SCAN without spin–orbit coupling or phonons, as the bare bands' conductivity masses, averaged over each edge's carriers at 300 K", "program": "Our DFT code and BoltzTraP2 26.3.1", "known_error": "We have no test on the bands of thorium, whose masses depend strongly on the functional."}, "notes": ["A carrier's mass is the harmonic mean over directions.", "The distance to the next band is the least at one k-point, among the states within 0.1 eV of the edge.", "In reality an actinide's 5f bands are much changed by spin–orbit coupling and by correlation, which are left out, so the figures for any edge that is made of them are only a rough guide.", "Coordinates of k are in the reciprocal axes of the conventional cell.", "The remaining notes are on the crystal's structure and ground state.", "The gap in r²SCAN is typically 20 to 30% too narrow, by our tests.", "With spin–orbit coupling a gap in r²SCAN is usually too narrow, so it needn't be nearer the real one than the gap without."], "values": {"electron_mass_mₑ": 0.38, "electron_masses_by_direction_mₑ": {"along b": 0.34, "at 6° from a": 0.37, "at 6° from the normal to the ab plane": 0.45}, "electron_density_of_states_mass_mₑ": 0.38, "effective_density_of_conduction_states_at_300_K_per_cm3": 5.8e+18, "conduction_bottom_at": "Γ", "distance_to_the_next_conduction_band_eV": 1.26, "hole_mass_mₑ": 2.7, "hole_masses_by_direction_mₑ": {"at 3° from a": 1.5, "along b": 2.6, "at 3° from the normal to the ab plane": 11}, "hole_density_of_states_mass_mₑ": 6.1, "effective_density_of_valence_states_at_300_K_per_cm3": 3.7e+20, "valence_top_at": "zone-boundary point k = (0.5, 0, 0)", "distance_to_the_next_valence_band_eV": 0.0}, "structure": {"cell": {"a": 6.05, "b": 3.635, "c": 6.905, "beta": 108.55}, "sites": [["Rb", "1a", 0, 0, 0], ["Rb", "1e", 0.5, 0.5, 0], ["Cd", "1f", 0, 0.5, 0.5], ["Th", "1g", 0.5, 0, 0.5], ["O", "2m", 0.2364, 0, 0.6795], ["O", "2n", 0.2907, 0.5, 0.3107]], "relaxed_in": "r²SCAN", "starting_structure": "a calculated one from the Alexandria database"}, "ground_state": {"method": "r²SCAN", "program": "our DFT code", "energy_above_hull_meV_per_atom": 46, "magnetic_order": "none"}, "repeats": [{"of": "a calculation of effective masses", "report": ["Carrier masses, on the structure that our DFT code relaxed, by BoltzTraP2 on VASP's bands in r²SCAN without spin–orbit coupling, whose gap is 2.74 eV. They are averaged over the carriers in all of a band edge's valleys at 300 K, with one relaxation time. Below, k is in the reciprocal axes of the conventional cell.", "Electrons, whose edge lies at Γ: 0.34 mₑ along b, 0.37 at 6° from a and 0.45 at 6° from the normal to the ab plane, with a harmonic mean of 0.38. Their density-of-states mass, with all bands and valleys, is 0.37 mₑ. At the edge's own wavevector, the next band lies 1.34 eV higher. Among the states within 0.1 eV of the edge, that vertical distance falls to about 1.26 eV.", "Holes, whose edge lies at the zone-boundary point k = (0.5, 0, 0): 1.58 mₑ at 5° from a, 2.04 along b and 9.66 at 5° from the normal to the ab plane, with a harmonic mean of 2.44. Their density-of-states mass, with all bands and valleys, is 4.80 mₑ. At the edge's own wavevector, the next band lies 0.04 eV lower. Among the states within 0.1 eV of the edge, that vertical distance falls to zero.", "Each run chooses its own uniform k-mesh, which here has 360 points, so part of any difference from another run may be the mesh's.", "In reality an actinide's 5f bands are much changed by spin–orbit coupling and by correlation, which are left out, so the figures for any edge that is made of them are only a rough guide."], "run_times": {"this_calculation": ["BoltzTraP2, band interpolation and Boltzmann transport (8 atoms, 4 bands, 629 irreducible k-points): 11 s on 4 vCPUs (Intel Xeon)."]}}], "run_times": {"this_property": ["Our DFT code, r²SCAN single point with band energies (8 atoms, 72 k-points, bands at 109 k-points): 13 s on 4 vCPUs (Intel Xeon).", "Our DFT code, r²SCAN single point with band energies, 4 runs (8 atoms, 72 k-points): from 7 s to 8 s (both of those: bands at 320 k-points) on 16 vCPUs (Intel Xeon), summing to 31 s.", "BoltzTraP2, band interpolation and Boltzmann transport (8 atoms, 4 bands, 628 irreducible k-points): 8 s on 4 vCPUs (Intel Xeon).", "Together these used 9.7 vCPU-minutes."]}}